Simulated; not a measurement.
{"formula": "SrMgZn", "space_group": "P2_1/c", "property": "plasma frequency and Fermi velocity", "method": {"name": "r²SCAN", "program": "The DFT code and BoltzTraP2 26.3.1", "known_error": "In our tests on 28 metals, its plasma frequencies missed the measured ones by 13% in the median and were mostly too high, most of all in the magnets Fe and FeSn, at 1.7 and 2.6 times the measured."}, "notes": ["BoltzTraP2 interpolated the bands from 3579 irreducible k-points. The sums over the Fermi surface are at 300 K, without spin–orbit coupling. The plasma frequency is Drude's, unscreened. All electrons are taken to have one mean free path λ, which isn't calculated. Correlations that make electrons heavier are left out."], "caution": "The crystal's structure or ground state is in some doubt; see the notes after the results.", "values": {"plasma_frequency_eV": 3.21, "rms_fermi_velocity_1e5_m_per_s": 4.2, "resistivity_times_mean_free_path_1e-16_ohm_m2": 21.8, "lowest_plasma_frequency_eV": 2.66, "highest_plasma_frequency_eV": 3.78, "resistivity_times_mean_free_path_along_best_axis_1e-16_ohm_m2": 16.6, "resistivity_times_mean_free_path_along_worst_axis_1e-16_ohm_m2": 30.1}, "structure": {"cell": {"a": 6.887, "b": 6.092, "c": 8.602, "beta": 111.53}, "sites": [["Sr", "4e", 0.1756, 0.1079, 0.3715], ["Mg", "4e", 0.416, 0.6064, 0.303], ["Zn", "4e", 0.188, 0.6016, 0.5281]], "relaxed_in": "r²SCAN", "starting_structure": "a calculated one from the Alexandria database"}, "ground_state": {"method": "r²SCAN", "program": "dft", "energy_above_hull_meV_per_atom": 25, "magnetic_order": "none"}, "notes_on_the_results": {"notes": ["The plasma frequency is 3.78 eV along a, 3.09 normal to the ab plane and 2.66 along b, with a root mean square of 3.21. On their own k-mesh, these sums have 0.62 states per eV and atom at the Fermi level.", "The resistivity times λ is 16.6 × 10⁻¹⁶ Ω m² along a, 22.9 normal to the ab plane and 30.1 along b, with a harmonic mean of 21.8.", "The remaining notes are on the crystal's structure and ground state.", "Another structure of this formula, one built by analogy with a form of SrMgPt, in space group P4/nmm, lies 20 meV per atom below the crystal."]}, "run_times": {"this_property": ["r²SCAN single point with band energies, 10 runs (12 atoms, 144 k-points): from 12 s (bands at 70 k-points) to 2.2 min (bands at 1,790 k-points) on 16 vCPUs, summing to 8.4 min.", "BoltzTraP2, band interpolation and Boltzmann transport, 4 runs (12 atoms, 8 bands): from 3 s (70 irreducible k-points) to 12 s (1,284 irreducible k-points) on 4 vCPUs (AMD EPYC), summing to 23 s.", "BoltzTraP2, band interpolation and Boltzmann transport (12 atoms, 8 bands, 3,579 irreducible k-points): 30 s on 32 vCPUs (Intel Xeon).", "Together these used 2.5 vCPU-hours."]}}